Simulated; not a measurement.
{"formula": "Ba4Mg3Ag2", "space_group": "C2/m", "property": "magnetic moments under pressure", "method": {"name": "r²SCAN, from cells of slightly less and more volume with the shape and atoms relaxed, at 0 K", "program": "dft", "known_error": "In our tests of r²SCAN on three strongly magnetic metals, the net moment's fall with pressure was within 12% of the measured one in two of them, but three times too small in YFe₂, and in 29 crystals whose d ln m/d ln V was 1 or more, another meta-GGA found no magnetic order in half, and typically differed by a factor of two in the rest."}, "caution": "The crystal's structure or ground state is in some doubt; see the notes after the results.", "values": {"log_moment_slope_with_log_volume": 1.4, "hydrostatic_bulk_modulus_GPa": 15.8}, "structure": {"cell": {"a": 18.726, "b": 4.546, "c": 8.577, "beta": 110.91}, "sites": [["Ba", "4i", 0.2295, 0, 0.1917], ["Ba", "4i", 0.423, 0, 0.6245], ["Mg", "2a", 0, 0, 0], ["Mg", "4i", 0.0936, 0, 0.7516], ["Ag", "4i", 0.4087, 0, 0.0468]], "relaxed_in": "r²SCAN", "starting_structure": "a calculated one from the Alexandria database"}, "ground_state": {"method": "r²SCAN", "program": "dft", "energy_above_hull_meV_per_atom": 41, "magnetic_order": "ferrimagnetic", "kind_of_order_is_decided_in_this_method": false}, "notes_on_the_results": {"notes": ["With 2% less and more volume (steps of 0.02 in ln V), and the shape and atoms relaxed, in the same magnetic order, the pressure changes by +0.32 and −0.31 GPa, which is a bulk modulus of 15.8 GPa. Each 1% of volume changes a by 0.56%, b by 0.07% and c by 0.41%, and the angles too.", "The integral of the spin density's size, which is 0.21 μB per atom, changes by −3.27% when squeezed and by +2.33% when stretched, so d ln m/d ln V is 1.40. The net moment changes by −0.019 and +0.011 μB per formula unit.", "The remaining notes are on the crystal's structure and ground state.", "The magnetic order is undecided, since a rougher run with opposed spins, which are slight within the atomic spheres, ended near or below parallel spins and wasn't followed up. DFT often gives a metal weak moments that the real one lacks, so this one's may not be real."]}, "run_times": {"this_property": ["r²SCAN relaxation in a fixed cell, 9 runs (9 atoms, 288 k-points, spin-polarised): from 81 s (1 step) to 3.5 min (3 steps) on 16 vCPUs (AMD EPYC), summing to 22 min."]}}